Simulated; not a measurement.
{"formula": "CaBi2F12", "space_group": "P-1", "property": "large polarons", "method": {"name": "r²SCAN+rVV10, by Fröhlich's model and Feynman's solution of it, from the band masses, the Born charges and the vibrations at Γ, with the response to a field in r²SCAN", "program": "dft", "known_error": "In our tests on six simple semiconductors and halides, the electrons' coupling lay within 20% of the value that follows from measurements in five (listed by Devreese, arXiv:cond-mat/0004497) and was half of it in CuCl (whose measured phonon we took from memory), and holes, edges of d or f bands and compounds of Pb, Bi or Po weren't tested."}, "notes": ["Spin–orbit coupling is left out. Where an edge is made of the levels of Bi, other than s levels, it can change that carrier's mass severalfold, and the other values change with the mass.", "Masses are in electron masses, at the polar phonons' energy from each band edge, and α is the Fröhlich coupling. The model leaves out short-range forces, which can trap a carrier whatever its α.", "Here k is in the reciprocal vectors of the cell that is given.", "The remaining notes are on the crystal's structure and ground state.", "The gap of a halide in r²SCAN+rVV10 is typically 25 to 35% too narrow, by our tests."], "structure": {"cell": {"a": 5.082, "b": 5.732, "c": 8.792, "alpha": 104.57, "beta": 91.19, "gamma": 115.88}, "sites": [["Ca", "1a", 0, 0, 0], ["Bi", "2i", 0.2259, 0.4734, 0.7163], ["F", "2i", 0.1864, 0.7316, 0.6163], ["F", "2i", 0.1999, 0.7559, 0.2877], ["F", "2i", 0.2156, 0.7254, 0.9275], ["F", "2i", 0.2892, 0.2653, 0.8595], ["F", "2i", 0.2976, 0.2461, 0.531], ["F", "2i", 0.3304, 0.2846, 0.2187]], "relaxed_in": "r²SCAN+rVV10", "starting_structure": "a guess, made by putting other elements into another crystal's structure, and relaxing or resizing it with learned potentials"}, "values": {"electron_frohlich_coupling": 5.51, "electron_polaron_binding_meV": null, "electron_polaron_mass_m_e": null, "hole_frohlich_coupling": null, "hole_polaron_binding_meV": null, "hole_polaron_mass_m_e": null, "mean_longitudinal_polar_phonon_meV": 36}, "ground_state": {"method": "r²SCAN+rVV10", "program": "dft", "energy_above_hull_meV_per_atom": 0, "magnetic_order": "none"}, "notes_on_the_results": {"notes": ["ε∞ is 2.34 and ε₀ is 5.92, and 1/ε∞ − 1/ε₀, as a mean over directions, is 0.257. The longitudinal polar modes that screen most lie between 17 and 76 meV. One mean stands for them only roughly.", "Electrons, at Γ: the conductivity mass is 1.1, and α uses ⟨√m⟩² = 1.1. Summed over the polar modes, α is 5.51, and with a mean phonon of 36 meV the length √(ħ/2mω) is 9.6 Å. The polaron is bound by 221 meV, and its mass is 5.7. The polaron's binding and mass count as no value, since so strongly coupled a carrier may well trap itself and hop, which a large polaron's model doesn't describe.", "Holes, at Γ: the conductivity mass is 5.9, and α uses ⟨√m⟩² = 27, over 2 bands. Summed over the polar modes, α is 27.26, and with a mean phonon of 36 meV the length √(ħ/2mω) is 2.0 Å. The polaron is bound by 2960 meV, and its mass is 35000. With the band's anisotropy, the coupling is taken to add to the polaron's mass as α = 23.78 would in a round band. The bands' mixing, which is left out, would make the polaron heavier. By direction and band, the masses run from about 5.5 to 230 or more, so one mass stands for them only roughly. The polaron's binding and mass are unsure, since so strongly coupled a carrier may well trap itself and hop, which a large polaron's model doesn't describe. None of these numbers for the holes counts as a value, since in some directions their band turns back short of the energy at which its mass is fitted, which can make the conductivity mass several times too light, and since in r²SCAN+rVV10 another valley at a point near k = (−0.37, 0.08, 0.05), or a flat stretch of the band, lies within 0.05 eV of their edge, and the model leaves that out."]}, "run_times": {"this_property": ["r²SCAN+rVV10 finite-difference Γ-point phonons with their ground state (15 atoms, 48 k-points): 4.2 min on 16 vCPUs (Intel Xeon).", "r²SCAN DFPT permittivity and Born charges with their ground state (15 atoms, 48 k-points, further k-points of its own for the field's response): 26 s on 16 vCPUs (AMD EPYC).", "r²SCAN+rVV10 single point with band energies, 4 runs (15 atoms, 48 k-points): from 6 s (bands at 30 k-points) to 16 s (bands at 189 k-points) on 16 vCPUs, summing to 39 s.", "Together these used 85 vCPU-minutes."]}}